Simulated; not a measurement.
{"formula": "In4Se3", "space_group": "Pnnm", "property": "surface energy and band edges", "of": {"face": "(1 0 0)", "termination": "InSe2, with InSe at 0.19 Å beneath it as cut"}, "method": {"name": "r²SCAN+rVV10 on a slab, with HSE06 for the band edges that are marked so", "program": "dft", "known_error": "In our tests on ten faces, ionisation energies were on average 0.4 eV off in HSE06 and 0.8 in r²SCAN, and up to 1.1 and 1.7 too low (MgO), and seven faces' affinities 0.3 and 0.4 eV off on average, and up to 0.9 and 1.2; the surface energy is untested."}, "notes": ["The cut breaks 9.6 In–Se (2.64 to 2.95 Å) bonds per nm², for the two new faces together.", "The slab is bare and stoichiometric. A learned potential (PET-OMat) chose its cut and starting positions, from which r²SCAN+rVV10 relaxed it, with its middle held. A reconstruction may have been missed."], "caution": "The crystal's structure or ground state is in some doubt; see the notes after the results.", "values": {"surface_energy_J_per_m2": 0.55, "ionisation_energy_eV": 5.42, "electron_affinity_eV": 5.01, "ionisation_energy_hse06_eV": 5.51, "electron_affinity_hse06_eV": 4.92, "gap_at_face_eV": 0.41, "tensile_surface_stress_averaged_over_directions_N_per_m": 0.8, "outer_atoms_move_out_from_slab_middle_A": {"Se": {"least": -0.03, "greatest": 0.56}, "In": -0.59}}, "structure": {"cell": {"a": 12.369, "b": 15.302, "c": 4.099}, "sites": [["In", "4g", 0.0251, 0.1865, 0], ["In", "4g", 0.1048, 0.4253, 0], ["In", "4g", 0.1434, 0.0327, 0], ["In", "4g", 0.1607, 0.7099, 0], ["Se", "4g", 0.3432, 0.4241, 0], ["Se", "4g", 0.3484, 0.0957, 0], ["Se", "4g", 0.3609, 0.7704, 0]], "relaxed_in": "r²SCAN+rVV10", "starting_structure": "a calculated one from the Materials Project", "slab": {"atoms": 56, "thickness_A": 24.7, "surface_cell": {"a": 4.1, "b": 15.3, "gamma": 90.0}}}, "ground_state": {"method": "r²SCAN+rVV10", "program": "dft", "energy_above_hull_meV_per_atom": 9, "magnetic_order": "none"}, "notes_on_the_results": {"notes": ["Another cut of this face gives 0.6 J/m².", "The remaining notes are on the crystal's structure and ground state.", "In r²SCAN+rVV10, a gap as narrow as this crystal's is often half the real one, or less."]}, "run_times": {"this_property": ["The learned potential PET-OMat, first guess at the structure, which DFT may not use (28 atoms): 12 s on 4 vCPUs (Intel Xeon).", "The learned potential PET-OMat, screening and relaxations of candidate slabs, 3 runs (at most 128 atoms): from 65 s (1 face) to 11 min (12 faces) on 16 vCPUs, summing to 15 min.", "r²SCAN+rVV10 relaxation in a fixed cell, 7 runs (12 k-points, cell with vacuum): from 35 s (28 atoms, 8 steps) to 2.7 min (56 atoms, 10 steps) on 16 vCPUs (AMD EPYC), summing to 10 min.", "r²SCAN+rVV10 single point, 12 runs: from 16 s (28 atoms, 63 k-points) to 93 s (56 atoms, 14 k-points, cell with vacuum) on 16 vCPUs (AMD EPYC), summing to 6.7 min.", "r²SCAN+rVV10 single point (28 atoms, 8 k-points, cell with vacuum): 45 s on 4 vCPUs (AMD EPYC).", "r²SCAN+rVV10 single point with band energies, 4 runs: from 12 s (28 atoms, 24 k-points, bands at 1 k-point) to 2.6 min (56 atoms, 14 k-points, bands at 21 k-points, cell with vacuum) on 16 vCPUs (AMD EPYC), summing to 6.0 min.", "HSE06 single point with band energies (28 atoms, 12 k-points, bands at 3 k-points): 34 s on 32 vCPUs (AMD EPYC).", "HSE06 single point, 3 runs (28 atoms, 8 k-points, cell with vacuum): 13 to 16 min each on 16 vCPUs (AMD EPYC), summing to 46 min.", "Together these used 23 vCPU-hours.", "These runs were for 4 cuts of its faces together."]}}